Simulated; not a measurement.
{"formula": "BaCrCl4", "space_group": "C2/m", "property": "effective masses", "method": {"name": "r²SCAN+U+rVV10 without spin–orbit coupling or phonons, as the bare bands' conductivity masses, averaged over each edge's carriers at 300 K", "program": "The DFT code and BoltzTraP2 26.3.1"}, "notes": ["A carrier's mass is the harmonic mean over directions.", "The distance to the next band is the least at one k-point, among the states within 0.1 eV of the edge.", "The moments are held in their order, which a real crystal may have lost at 300 K. Another order, even of nearly the same energy, can halve or double a heavy mass.", "Values are capped at 50 mₑ. A heavier mass is only rough, and the interpolation's noise can make it far too light.", "These masses can depend strongly on the U, and with the same U two codes differed by a quarter in one of our tests. Real carriers in such a crystal may hop as small polarons, which are left out.", "The remaining notes are on the crystal's structure and ground state.", "In our tests on five chlorides and bromides, the gap in r²SCAN with a U was up to 1.5 eV too narrow.", "r²SCAN+U+rVV10 can choose the wrong magnetic order, or give one to a crystal that really has none."], "caution": "Some of these results are doubtful; see the notes after them.", "values": {"electron_mass_mₑ": 4.0, "electron_masses_by_direction_mₑ": {"along b": 1.4, "at 19° from the normal to the ab plane": "over 50", "at 19° from a": "over 50"}, "electron_density_of_states_mass_mₑ": 11, "effective_density_of_conduction_states_at_300_K_per_cm3": 8.9e+20, "distance_to_the_next_conduction_band_of_its_spin_eV": 1.68, "hole_mass_mₑ": 23, "hole_masses_by_direction_mₑ": {"along b": 14, "along a": 18, "normal to the ab plane": "over 50"}, "hole_density_of_states_mass_mₑ": 14, "effective_density_of_valence_states_at_300_K_per_cm3": 1.3e+21, "distance_to_the_next_valence_band_of_its_spin_eV": 0.06}, "structure": {"cell": {"a": 7.501, "b": 7.003, "c": 6.826, "beta": 106.29}, "sites": [["Ba", "2a", 0, 0, 0], ["Cr", "2d", 0, 0.5, 0.5], ["Cl", "8j", 0.1691, 0.2615, 0.7237]], "relaxed_in": "r²SCAN+U+rVV10 (U = 1 eV on Cr)", "starting_structure": "a calculated one from the Alexandria database"}, "ground_state": {"method": "r²SCAN+U+rVV10", "program": "dft", "energy_above_hull_meV_per_atom": 57, "magnetic_order": "antiferromagnetic"}, "notes_on_the_results": {"notes": ["Electrons: 1.35 mₑ along b, 74 at 19° from the normal to the ab plane and 490 at 19° from a, with a harmonic mean of 3.96. Their density-of-states mass, with all bands and valleys, is 10.8 mₑ. At the edge's own wavevector, the next band of its spin lies 1.98 eV higher. Among the states within 0.1 eV of the edge, that vertical distance falls to about 1.68 eV.", "Holes: 14.4 mₑ along b, 17.5 along a and 350 normal to the ab plane, with a harmonic mean of 23.2. Their density-of-states mass, with all bands and valleys, is 14.0 mₑ. At the edge's own wavevector, the next band of its spin lies 0.16 eV lower. Among the states within 0.1 eV of the edge, that vertical distance falls to about 0.06 eV.", "The magnetic cell is twice as large as the crystal's primitive cell. That folds the bands, so the next band can be the same one, brought from another wavevector."], "on_the_method": {"known_error": "We have no test on magnets or on bands as narrow as its electrons' and holes', whose masses depend strongly on the functional and the U, and whose real carriers often hop as small polarons."}}, "run_times": {"this_property": ["r²SCAN+U+rVV10 single point with band energies, 6 runs (12 atoms, 120 k-points, spin-polarised): from 9 s (bands at 2 k-points) to 59 s (bands at 320 k-points) on 16 vCPUs, summing to 2.9 min.", "BoltzTraP2, band interpolation and Boltzmann transport (12 atoms, 10 bands, 544 irreducible k-points): 5 s on 4 vCPUs (Intel Xeon).", "Together these used 46 vCPU-minutes."]}}